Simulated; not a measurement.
{"formula": "SbPS4", "space_group": "P-1", "property": "point defect", "of": {"defect": "Sb on S's site", "site": ["S", "2i", 0.1953, 0.8671, 0.7469]}, "method": {"name": "HSE06 supercell at one k-point, with the atoms held where r²SCAN+rVV10 left them after a search in PBEsol, and corrected for its size", "program": "VASP 6.6.1, with our DFT code for the band gap and the permittivities, and pydefect 0.10.1 for the correction", "known_error": "This sort of defect wasn't checked systematically, but donors' levels deeper than 0.1 eV were 0.3 eV from measured ones on average, and anion vacancies' 0.5 eV."}, "notes": ["Only the nearest neighbours are listed, so longer bonds may be left out.", "The remaining notes are on the crystal's structure and ground state.", "The gap in r²SCAN+rVV10 is typically 20 to 30% too narrow, by our tests."], "caution": "Some of these results are doubtful; see the notes after them.", "structure": {"cell": {"a": 6.322, "b": 13.014, "c": 22.477, "alpha": 89.91, "beta": 90.07, "gamma": 93.39}, "sites": [["Sb", "2i", 0.085, 0.4965, 0.3203], ["Sb", "2i", 0.1194, 0.773, 0.0878], ["Sb", "2i", 0.1436, 0.9837, 0.342], ["Sb", "2i", 0.3522, 0.9945, 0.8212], ["Sb", "2i", 0.385, 0.2706, 0.5869], ["Sb", "2i", 0.4142, 0.4834, 0.8418], ["P", "2i", 0.066, 0.4323, 0.1751], ["P", "2i", 0.114, 0.7965, 0.4467], ["P", "2i", 0.1411, 0.023, 0.1287], ["P", "2i", 0.3572, 0.9337, 0.6752], ["P", "2i", 0.3999, 0.2946, 0.9451], ["P", "2i", 0.4267, 0.5197, 0.6295], ["S", "2i", 0.0066, 0.5787, 0.1997], ["S", "2i", 0.0317, 0.76, 0.3612], ["S", "2i", 0.0502, 0.9126, 0.1895], ["S", "2i", 0.1194, 0.9032, 0.8997], ["S", "2i", 0.1548, 0.1983, 0.5022], ["S", "2i", 0.1578, 0.9253, 0.6037], ["S", "2i", 0.189, 0.1911, 0.9845], ["S", "2i", 0.2133, 0.6468, 0.8476], ["S", "2i", 0.2424, 0.6308, 0.6615], ["S", "2i", 0.1953, 0.8671, 0.7469], ["S", "2i", 0.2645, 0.4458, 0.5601], ["S", "2i", 0.2671, 0.4364, 0.943], ["S", "2i", 0.211, 0.3665, 0.2474], ["S", "2i", 0.282, 0.938, 0.4431], ["S", "2i", 0.2838, 0.9471, 0.0599], ["S", "2i", 0.2626, 0.424, 0.1036], ["S", "2i", 0.301, 0.6949, 0.4873], ["S", "2i", 0.2962, 0.4068, 0.3998], ["S", "2i", 0.3539, 0.1345, 0.1595], ["S", "2i", 0.3331, 0.7017, 0.0025], ["S", "2i", 0.3852, 0.1469, 0.348], ["S", "2i", 0.4526, 0.0795, 0.7004], ["S", "2i", 0.4726, 0.2599, 0.8594], ["S", "2i", 0.4906, 0.409, 0.6901]], "relaxed_in": "r²SCAN+rVV10", "starting_structure": "a measured one from the Crystallography Open Database"}, "values": {"host_band_gap_eV": 2.75, "stable_charges": [1, 0, -1], "transition_levels": [{"charges": "+1/0", "above_valence_band_eV": 1.22, "below_conduction_band_eV": 1.53}, {"charges": "0/-1", "above_valence_band_eV": 1.22, "below_conduction_band_eV": 1.53}]}, "ground_state": {"method": "r²SCAN+rVV10", "program": "our DFT code", "energy_above_hull_meV_per_atom": 0, "magnetic_order": "none"}, "notes_on_the_results": {"notes": ["Charges from +1 to −1 were calculated, in a supercell of 144 atoms whose images lie 12.6 Å apart. There, at one mean-value k-point, away from Γ, VASP relaxed twelve defect structures with PBEsol, and then, with r²SCAN+rVV10, the best at each charge that the defect held. A relaxation stops, often at its first step in the second functional, once it is predicted to gain under 4 meV more in the first or 8 meV in the second, and that gain is counted. One that runs out of steps may have up to 50 meV left. The size correction (after Kumagai and Oba) uses a static permittivity of 7 to 22 by axis. Of three sites it is on the one that is lowest at a charge of −1, by 0.19 and 0.50 eV in PBEsol. Its other charges were started only there, and on another site its levels may differ. Of the 24 sites that S has, only three were calculated.", "VASP then ran HSE06 on three of the defect's structures and on the perfect cell, with the atoms held. Those are the states that were stable in r²SCAN or might become so, and the hybrid hasn't tested any other charge. The valence-band top is the perfect cell's highest level, moved by r²SCAN's step from its k-point to the true top, and the gap of 2.7 eV is HSE06's by our DFT code. These values leave out spin–orbit coupling, which narrows the ground state's gap by 0.04 eV.", "As the Fermi level rises through the gap, the defect's charge goes from +1 to 0, then −1. (+1/0) lies 1.22 eV above the valence-band top and 1.53 eV below the conduction-band bottom. (0/−1) lies 1.22 eV above the valence-band top and 1.53 eV below the conduction-band bottom.", "Counting from the valence-band top, the study from r²SCAN+rVV10's energies, in the same gap, has (+1/0) at 1.13 eV; (0/−1) at 1.26 eV.", "At a charge of −1, it has 1 P at 2.51 Å and 2 Sb at 2.85 to 3.04 Å, where S had 1 P at 2.07 Å and 1 Sb at 2.52 Å, and lies 0.5 Å off the site. At a charge of 0, with one unpaired electron and 64% of the atoms' spin on one Sb, it has 1 P at 2.53 Å and 1 Sb at 2.84 Å, where S had 1 P at 2.07 Å and 1 Sb at 2.52 Å, and lies 0.5 Å off the site. At a charge of +1, it has 1 P at 2.59 Å, 1 S at 2.61 Å and 1 Sb at 2.83 Å, where S had 1 P at 2.07 Å and 1 Sb at 2.52 Å, and lies 0.6 Å off the site, and 2 S atoms have moved 0.7 to 1.0 Å off their sites.", "The charge 0 is stable by only 0.01 eV, which is within this method's error, so it may not be stable at all. HSE06 often makes so wide a gap too narrow, by a few tenths of an eV or, in the widest, by over 2 eV, so levels may lie further from one edge or both than is given, and one just inside the true gap may be missed."]}, "run_times": {"this_property": ["Our DFT code, r²SCAN single point, 2 runs (72 atoms): 3 s (6 k-points) and 3 s (24 k-points) on one H100 GPU.", "Our DFT code, r²SCAN single point with band energies, 3 runs (72 atoms, 6 k-points): from 24 s (bands at 14 k-points) to 55 s (bands at 32 k-points) on 16 vCPUs (AMD EPYC), summing to 2.2 min.", "Our DFT code, r²SCAN single point with band energies (72 atoms, 12 k-points, bands at 4 k-points): 4 s on one H100 GPU.", "Our DFT code, HSE06 single point (72 atoms, 4 k-points): 5.5 min on 32 vCPUs (AMD EPYC).", "Our DFT code, r²SCAN DFPT Γ-point phonons, permittivity and Born charges with their ground state (72 atoms, 8 k-points, further k-points of its own for the field's response): 53 min on 16 vCPUs (Intel Xeon).", "pydefect, finite-size charge corrections, 13 runs: 3 to 4 s each on 4 vCPUs, summing to 42 s.", "Its runs, timed or not, include those on the perfect crystal, and the semilocal search for the defect's structures."]}}